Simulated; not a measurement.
{"material": "Ir(111) on RuO₂(100) (rutile structure)", "family": "metal films on metallic oxides", "design": {"metal": "Ir(111)", "substrate": "RuO2(100)"}, "interface": "Ir(111) on RuO₂(100) (rutile structure)", "metal_structure": "fcc", "model": "A clean film on a clean face, at 0 K. It is strained to a common cell with at least six of its atoms to a layer, and never to a smaller one or a multiple of that, even where the two lattices match, so it usually meets the face at many different sites. The work of adhesion is the work to part them, or twice the metal's surface energy if that is less. The contact angle follows from it by the Young–Dupré equation.", "method": "r²SCAN+rVV10 with PAW at 450 eV, in the DFT code. The learned potential PET-MAD searched for the face's reconstruction and the film's placing, and DFT relaxed the lowest that it found, with the ceramic's lower half held and the film's outer layers rigid. There is no dipole correction. Each material's crystal and surface energy, and an insulator's band edges, were calculated once beforehand, and aren't among this design's timed runs.", "check_against_measurements": {"summary": "No measurement of wetting was found for these crystals, so the values are unchecked. On insulating oxides and halides, the same method's changes were 0.73 J/m² off, against 0.84 for predicting none.", "properties": {}}, "caution": "Some of these results are doubtful; see the notes after them.", "work_of_adhesion_J_per_m2": 2.07, "work_to_part_J_per_m2": 2.07, "work_to_part_before_sides_relax_J_per_m2": 3.21, "work_to_part_by_PET_MAD_J_per_m2": 1.46, "given_back_as_sides_relax_J_per_m2": {"film": 0.11, "ceramic": 1.03}, "contact_angle_degrees": 107, "metal_surface_energy_J_per_m2": 2.91, "ceramic_surface_energy_mean_of_both_faces_J_per_m2": 2.04, "first_layer_above_highest_ceramic_atom_angstrom": 1.91, "first_layer_to_nearest_ceramic_atom": {"Ir–O": {"least_angstrom": 1.96, "mean_angstrom": 2.56, "film_atoms": 14, "film_atoms_near_the_least": 6, "near_means_within_angstrom": 0.35}, "Ir–Ru": {"least_angstrom": 2.63, "mean_angstrom": 2.84, "film_atoms": 14, "film_atoms_near_the_least": 10, "near_means_within_angstrom": 0.35}}, "in_the_top_angstrom_of_a_cell_of_the_bare_face": "1 O and 1 Ru", "area_angstrom2": 83.2, "film_principal_strains": [-0.0188, -0.0488], "angle_as_laid_between_film_shortest_in_plane_bond_and_face_shortest_repeat_degrees": 0.0, "k_mesh": [6, 2, 1], "crystals": ["RuO₂ is indexed in P42/mnm, with a = 4.467 Å, c = 3.104 Å, as DFT relaxed it. It started from the Crystallography Open Database's entry 9007541, which PET-MAD relaxed first."], "structure_relaxed_by_PET_MAD": {"cell_angstrom": [[-4.467, 0.0, 0.0], [0.0, -18.623, 0.0], [0.0, 0.0, 27.991]], "elements": ["O", "O", "O", "O", "O", "O", "Ru", "Ru", "Ru", "Ru", "Ru", "Ru", "O", "O", "O", "O", "O", "O", "O", "O", "O", "O", "O", "O", "Ru", "Ru", "Ru", "Ru", "Ru", "Ru", "O", "O", "O", "O", "O", "O", "O", "O", "O", "O", "O", "O", "Ru", "Ru", "Ru", "Ru", "Ru", "Ru", "O", "O", "O", "O", "O", "O", "O", "O", "O", "O", "O", "O", "Ru", "Ru", "Ru", "Ru", "Ru", "Ru", "O", "O", "O", "O", "O", "O", "Ir", "Ir", "Ir", "Ir", "Ir", "Ir", "Ir", "Ir", "Ir", "Ir", "Ir", "Ir", "Ir", "Ir", "Ir", "Ir", "Ir", "Ir", "Ir", "Ir", "Ir", "Ir", "Ir", "Ir", "Ir", "Ir", "Ir", "Ir", "Ir", "Ir", "Ir", "Ir", "Ir", "Ir", "Ir", "Ir", "Ir", "Ir", "Ir", "Ir", "Ir", "Ir", "Ir", "Ir", "Ir", "Ir", "Ir", "Ir", "Ir", "Ir", "Ir", "Ir", "Ir", "Ir", "Ir", "Ir"], "positions_angstrom": [[-2.852, -15.518, 5.5], [-2.852, -12.414, 5.5], [-2.852, -9.31, 5.5], [-2.852, -6.206, 5.5], [-2.852, -3.102, 5.5], [-2.852, -18.621, 5.5], [-2.308, -13.966, 6.453], [-2.308, -10.862, 6.453], [-2.308, -7.758, 6.453], [-2.308, -4.654, 6.453], [-2.308, -1.551, 6.453], [-2.308, -17.07, 6.453], [-1.327, -15.518, 7.292], [-1.327, -12.415, 7.292], [-1.327, -9.311, 7.292], [-1.327, -6.207, 7.292], [-1.327, -3.103, 7.292], [-1.327, -18.622, 7.292], [-3.598, -13.967, 7.823], [-3.598, -10.863, 7.823], [-3.598, -7.759, 7.823], [-3.598, -4.655, 7.823], [-3.598, -1.552, 7.823], [-3.598, -17.07, 7.823], [0.0, -15.519, 8.686], [0.0, -12.415, 8.686], [0.0, -9.311, 8.686], [0.0, -6.207, 8.686], [0.0, -3.104, 8.686], [0.0, -18.622, 8.686], [-0.869, -13.967, 9.564], [-0.869, -10.863, 9.564], [-0.869, -7.76, 9.564], [-0.869, -4.656, 9.564], [-0.869, -1.552, 9.564], [-0.869, -17.071, 9.564], [-3.131, -15.52, 10.14], [-3.13, -12.422, 10.124], [-3.121, -9.304, 10.098], [-3.113, -6.208, 10.086], [-3.121, -3.113, 10.098], [-3.13, 0.005, 10.124], [-2.238, -13.967, 11.012], [-2.219, -10.853, 10.963], [-2.195, -7.746, 10.942], [-2.195, -4.669, 10.942], [-2.219, -1.563, 10.964], [-2.238, -17.071, 11.012], [-1.32, -15.519, 11.814], [-1.303, -12.377, 11.751], [-1.277, -9.283, 11.712], [-1.25, -6.206, 11.714], [-1.277, -3.13, 11.712], [-1.302, -18.659, 11.751], [-3.577, -13.964, 12.518], [-3.508, -10.84, 12.443], [-3.452, -7.74, 12.408], [-3.452, -4.676, 12.409], [-3.507, -1.577, 12.445], [-3.576, -17.077, 12.519], [-0.106, -15.521, 13.39], [-0.06, -12.37, 13.269], [0.028, -9.257, 13.148], [0.107, -6.211, 13.222], [0.03, -3.162, 13.149], [-0.058, -18.673, 13.27], [-1.23, -13.86, 13.804], [-1.058, -10.694, 13.86], [-1.035, -7.717, 13.85], [-1.034, -4.702, 13.85], [-1.061, -1.725, 13.86], [-1.23, -17.182, 13.807], [-7.916, -11.585, 15.834], [-5.711, -10.292, 15.793], [-7.901, -14.219, 15.832], [-5.674, -12.947, 15.572], [-7.902, -16.823, 15.832], [-5.651, -15.521, 15.909], [-7.917, -19.457, 15.834], [-5.677, -18.097, 15.573], [-7.941, -22.136, 15.778], [-5.711, -20.752, 15.792], [-7.946, -24.834, 15.51], [-5.725, -23.474, 15.805], [-7.942, -27.53, 15.78], [-5.725, -26.195, 15.806], [-4.958, -11.544, 18.036], [-7.188, -10.204, 18.044], [-4.945, -14.185, 18.08], [-7.174, -12.862, 18.033], [-4.945, -16.859, 18.079], [-7.177, -15.523, 18.062], [-4.958, -19.501, 18.034], [-7.174, -18.183, 18.033], [-4.96, -22.172, 18.016], [-7.186, -20.842, 18.044], [-4.961, -24.834, 17.987], [-7.198, -23.508, 18.039], [-4.961, -27.496, 18.018], [-7.199, -26.16, 18.039], [-6.461, -11.532, 20.277], [-4.227, -10.202, 20.277], [-6.461, -14.193, 20.277], [-4.227, -12.862, 20.277], [-6.461, -16.853, 20.277], [-4.227, -15.523, 20.277], [-6.461, -19.513, 20.277], [-4.227, -18.183, 20.277], [-6.461, -22.174, 20.277], [-4.227, -20.844, 20.277], [-6.461, -24.834, 20.277], [-4.227, -23.504, 20.277], [-6.461, -27.494, 20.277], [-4.227, -26.164, 20.277], [-7.95, -11.532, 22.49], [-5.716, -10.202, 22.49], [-7.95, -14.193, 22.49], [-5.716, -12.862, 22.49], [-7.95, -16.853, 22.49], [-5.716, -15.523, 22.49], [-7.95, -19.513, 22.49], [-5.716, -18.183, 22.49], [-7.95, -22.174, 22.49], [-5.716, -20.844, 22.49], [-7.95, -24.834, 22.49], [-5.716, -23.504, 22.49], [-7.95, -27.494, 22.49], [-5.716, -26.164, 22.49]]}, "structure_relaxed_by_DFT": {"cell_angstrom": [[-4.467, 0.0, 0.0], [0.0, -18.623, 0.0], [0.0, 0.0, 27.991]], "elements": ["O", "O", "O", "O", "O", "O", "Ru", "Ru", "Ru", "Ru", "Ru", "Ru", "O", "O", "O", "O", "O", "O", "O", "O", "O", "O", "O", "O", "Ru", "Ru", "Ru", "Ru", "Ru", "Ru", "O", "O", "O", "O", "O", "O", "O", "O", "O", "O", "O", "O", "Ru", "Ru", "Ru", "Ru", "Ru", "Ru", "O", "O", "O", "O", "O", "O", "O", "O", "O", "O", "O", "O", "Ru", "Ru", "Ru", "Ru", "Ru", "Ru", "O", "O", "O", "O", "O", "O", "Ir", "Ir", "Ir", "Ir", "Ir", "Ir", "Ir", "Ir", "Ir", "Ir", "Ir", "Ir", "Ir", "Ir", "Ir", "Ir", "Ir", "Ir", "Ir", "Ir", "Ir", "Ir", "Ir", "Ir", "Ir", "Ir", "Ir", "Ir", "Ir", "Ir", "Ir", "Ir", "Ir", "Ir", "Ir", "Ir", "Ir", "Ir", "Ir", "Ir", "Ir", "Ir", "Ir", "Ir", "Ir", "Ir", "Ir", "Ir", "Ir", "Ir", "Ir", "Ir", "Ir", "Ir", "Ir", "Ir"], "positions_angstrom": [[-2.852, -15.518, 5.5], [-2.852, -12.414, 5.5], [-2.852, -9.31, 5.5], [-2.852, -6.206, 5.5], [-2.852, -3.102, 5.5], [-2.852, -18.621, 5.5], [-2.308, -13.966, 6.453], [-2.308, -10.862, 6.453], [-2.308, -7.758, 6.453], [-2.308, -4.654, 6.453], [-2.308, -1.551, 6.453], [-2.308, -17.07, 6.453], [-1.327, -15.518, 7.292], [-1.327, -12.415, 7.292], [-1.327, -9.311, 7.292], [-1.327, -6.207, 7.292], [-1.327, -3.103, 7.292], [-1.327, -18.622, 7.292], [-3.598, -13.967, 7.823], [-3.598, -10.863, 7.823], [-3.598, -7.759, 7.823], [-3.598, -4.655, 7.823], [-3.598, -1.552, 7.823], [-3.598, -17.07, 7.823], [0.0, -15.519, 8.686], [0.0, -12.415, 8.686], [0.0, -9.311, 8.686], [0.0, -6.207, 8.686], [0.0, -3.104, 8.686], [0.0, -18.622, 8.686], [-0.869, -13.967, 9.564], [-0.869, -10.863, 9.564], [-0.869, -7.76, 9.564], [-0.869, -4.656, 9.564], [-0.869, -1.552, 9.564], [-0.869, -17.071, 9.564], [-3.131, -15.52, 10.109], [-3.132, -12.418, 10.098], [-3.126, -9.309, 10.074], [-3.122, -6.208, 10.06], [-3.126, -3.108, 10.075], [-3.132, 0.002, 10.098], [-2.247, -13.967, 10.986], [-2.231, -10.848, 10.941], [-2.222, -7.75, 10.918], [-2.222, -4.667, 10.92], [-2.23, -1.569, 10.942], [-2.246, -17.074, 10.987], [-1.328, -15.52, 11.787], [-1.31, -12.376, 11.715], [-1.284, -9.276, 11.674], [-1.269, -6.209, 11.662], [-1.284, -3.142, 11.674], [-1.309, -18.665, 11.715], [-3.549, -13.97, 12.459], [-3.493, -10.845, 12.412], [-3.46, -7.742, 12.363], [-3.46, -4.675, 12.366], [-3.493, -1.572, 12.412], [-3.549, -17.069, 12.46], [-0.085, -15.52, 13.327], [-0.028, -12.369, 13.203], [0.032, -9.252, 13.13], [0.052, -6.21, 13.117], [0.033, -3.164, 13.131], [-0.027, -18.671, 13.205], [-1.229, -13.832, 13.727], [-1.118, -10.733, 13.705], [-1.108, -7.706, 13.725], [-1.106, -4.712, 13.724], [-1.118, -1.683, 13.706], [-1.229, -17.208, 13.728], [-7.938, -11.577, 15.682], [-5.727, -10.275, 15.624], [-7.922, -14.222, 15.675], [-5.701, -12.943, 15.51], [-7.922, -16.817, 15.674], [-5.682, -15.519, 15.766], [-7.938, -19.463, 15.681], [-5.701, -18.096, 15.513], [-7.961, -22.136, 15.622], [-5.728, -20.765, 15.624], [-7.978, -24.832, 15.582], [-5.737, -23.472, 15.671], [-7.961, -27.527, 15.622], [-5.737, -26.19, 15.672], [-4.978, -11.537, 17.888], [-7.209, -10.199, 17.866], [-4.968, -14.184, 17.937], [-7.199, -12.855, 17.879], [-4.968, -16.854, 17.937], [-7.205, -15.519, 17.907], [-4.977, -19.502, 17.889], [-7.198, -18.183, 17.877], [-4.981, -22.166, 17.882], [-7.209, -20.84, 17.866], [-4.983, -24.831, 17.874], [-7.217, -23.5, 17.869], [-4.98, -27.496, 17.883], [-7.216, -26.162, 17.87], [-6.472, -11.529, 20.132], [-4.238, -10.199, 20.132], [-6.472, -14.189, 20.132], [-4.238, -12.859, 20.132], [-6.472, -16.85, 20.132], [-4.238, -15.519, 20.132], [-6.472, -19.51, 20.132], [-4.238, -18.18, 20.132], [-6.472, -22.17, 20.132], [-4.238, -20.84, 20.132], [-6.472, -24.831, 20.132], [-4.238, -23.501, 20.132], [-6.472, -27.491, 20.132], [-4.238, -26.161, 20.132], [-7.961, -11.529, 22.346], [-5.727, -10.199, 22.346], [-7.961, -14.189, 22.346], [-5.727, -12.859, 22.346], [-7.961, -16.85, 22.346], [-5.727, -15.519, 22.346], [-7.961, -19.51, 22.346], [-5.727, -18.18, 22.346], [-7.961, -22.17, 22.346], [-5.727, -20.84, 22.346], [-7.961, -24.831, 22.346], [-5.727, -23.5, 22.346], [-7.961, -27.491, 22.346], [-5.727, -26.161, 22.346]]}, "notes_on_the_results": {"known_limit": "The work to part is the strained film's, while the metal's surface energy is the unstrained one. The contact angle, the cap on the work of adhesion and any interface energy therefore mix the two, and may be biased where the strain changes the film's area by over 5%, as it does in this cell. The size of that bias wasn't calculated. There is no Hubbard U, and no spin unless the metal is a magnet, so the oxide's metal ions at the cut face may be poorly described. "}, "run_times": ["search of a film's placings with PET-MAD (128 atoms): 81 s on 16 vCPUs (Intel Xeon).", "r²SCAN+rVV10 relaxation of a slab, 5 runs (56 to 128 atoms): 46 to 1,402 s each on 16 vCPUs (AMD EPYC, Intel Xeon)."]}